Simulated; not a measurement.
{"step": "H2O* + I* → HI* + OH*", "face": "η₂-CuAl(001)", "about": "Part of a network of reactions for the thermal atomic layer deposition of CuAl on itself. The slab was cut from the crystal at rev-vdW-DF2's lattice (a = 12.064, b = 4.085, c = 6.914 Å), and is 11.3 Å thick, with its lowest 70% of atoms held and Al and Cu outermost. That cell is monoclinic, with β = 124.9°. In rev-vdW-DF2 it had the lowest surface energy of 43 endings of 6 low-index faces that aren't polar, each in its smallest cell, at chemical potentials midway between those of the film's equilibria with its two neighbouring solids. In rev-vdW-DF2's tests of this slab with Cl, CO and an adatom, a finer k-mesh than the energies' moved an energy of adsorption by up to 0.02 eV (1.6%), a wider cell (where the site was the same) by 0.01 eV (1.1%), and more held layers by 0.05 eV (3.6%), where the percentages are of those energies' mean size. The film is taken to be this form of the crystal, though it may grow in another, or be amorphous.", "method": "Plane-wave PAW DFT in our DFT code. rev-vdW-DF2 made the structures and vibrations, from starts that learned potentials proposed, and r²SCAN+rVV10, optB88-vdW and RPBE are single points on those structures. optB88-vdW is close kin to rev-vdW-DF2, so their agreement shows little, and RPBE has no dispersion, so it binds large fragments too weakly. A star marks what is adsorbed. Each fragment is alone in its cell on a clean face, where a film that grows is crowded and rough. Energies are electronic, with no zero-point energy unless they say so. The slab is Al60Cu55, with its lowest 80 atoms held, in a cell of 1.23 nm² by 30 Å, with a dipole correction. Its k-mesh is 2×2 shifted for structures and 3×3 shifted for energies, which are extrapolated from a Gaussian smearing of 0.2 eV. Each energy had a search for lower electronic states. rev-vdW-DF2's also tested for a magnet, and the other methods have spin only where it found one. Wavenumbers are with the slab held still, so by the reduced mass the stretch of a bond to one of its atoms is too low, by up to about half where that atom is much the lighter. Reactants and products are each at their lowest found, and apart, from runs that aren't among those timed here. Atoms count as bonded within 1.22 times the sum of their covalent radii plus 0.1 Å, and hollows of different stacking aren't told apart.", "search": "The learned potential PET-MAD began 18 scans and 40 guesses with the bonds half made, and refined the lowest, which it also tried at 24 other places. Another learned potential climbed from 32 copies of the lowest tops. DFT tried 1 of the lowest paths, and a lower one may exist. Moves between sites and conformers are taken to be faster than the step. One calculator jumped between all these structures, which is the likely cause of any warning on its trajectory's energy.", "known_errors": ["Against 15 barriers of small molecules on Ru, Rh, Ir and NiAl, derived from measurements (three are those of functionals that match molecular beams, one of them RPBE), the mean absolute error was 0.41 eV (46% of the mean size) in rev-vdW-DF2, 0.50 (55%) in r²SCAN+rVV10, 0.35 (39%) in optB88-vdW and 0.16 (18%) in RPBE. On average rev-vdW-DF2 put the 7 from the gas 0.56 eV (77%) too low, the 5 splittings on the surface 0.29 eV (31%) too low and the 3 recombinations 0.28 eV (22%) too high. In rev-vdW-DF2, 29 differences between them of over 0.2 eV (0.87 on average) were 58% off, and 86% had the right sign. So rev-vdW-DF2 missed our pass mark (0.2 eV and 25%, with differences under 50% off and 85% right in sign). RPBE met it. Trends between faces are barely tested. No measured case had a halogen, a precursor or a large ligand, or was on Mo or a silicide.", "A random 162 steps were searched again on PET-MAD alone, about three times as hard and from another seed. In rev-vdW-DF2 its top was over 0.1 eV lower (about 14% of a typical barrier) in 24, and that much higher in 11. Only 10 of the lower ones were converged saddles that lead to the products, and those were at most 0.5 eV lower.", "As a test of the program alone, VASP made r²SCAN+rVV10 single points on the same structures for 1099 steps of smaller fragments without spin. Its barriers differed from our DFT code's by a mean 0.004 eV (0.6% of their mean size), and by at most 0.03."], "outcome": "The top is a saddle that was converged on DFT's forces, with a negative curvature along its mode. DFT relaxations from its two sides gave the structures before and after it. Those could stop at 0.05 eV/Å, so either may be a shelf and no true minimum.", "top_above_the_reactants_eV": {"r²SCAN+rVV10": 1.18, "optB88-vdW": 1.01, "RPBE": 0.97}, "reaction_energy_eV": {"rev-vdW-DF2": 0.85, "r²SCAN+rVV10": 1.03, "optB88-vdW": 0.78, "RPBE": 0.91, "range": "0.25 eV, 28% of their mean size (0.25 eV without RPBE)", "signs": "agree"}, "rates": {"about": "By transition-state theory, at kT/h over the highest in free energy of the top and the two sides, with no tunnelling, diffusion or count of equivalent paths. Where two fragments meet, a constant is per site, and is to be multiplied by both coverages. The adsorbate's atoms vibrate harmonically on a rigid slab, with imaginary modes and those under 50 cm⁻¹ raised to that, which understates the entropy of what is loosely bound.", "°C": [200, 300, 400], "forward": {"rev-vdW-DF2_zero_point_change_to_the_top_eV": -0.18, "rev-vdW-DF2_prefactor_over_the_top_at_300_°C_per_s": "3.8e+13", "log10_rate_constant_per_s": {"rev-vdW-DF2": [3.9, 5.6, 6.9], "r²SCAN+rVV10": [2.8, 4.8, 6.2], "optB88-vdW": [4.7, 6.3, 7.5], "RPBE": [4.8, 6.4, 7.5], "range": [2.0, 1.6, 1.3], "range_without_RPBE": [1.9, 1.5, 1.3]}}, "backward": {"rev-vdW-DF2_zero_point_change_to_the_top_eV": -0.04, "rev-vdW-DF2_prefactor_over_the_top_at_300_°C_per_s": "3.4e+13", "log10_rate_constant_per_s": {"rev-vdW-DF2": [11.4, 11.8, 12.1], "r²SCAN+rVV10": [12.3, 12.5, 12.7], "optB88-vdW": [11.4, 11.8, 12.1], "RPBE": [13.0, 13.1, 13.1], "range": [1.6, 1.3, 1.0], "range_without_RPBE": [0.9, 0.7, 0.6]}}}, "in_rev-vdW-DF2": {"apart": {"H2O*": "O to 1 Al", "I*": "I to 2 Al", "HI*": "I to 1 Al", "OH*": "O to 2 Al"}, "along_the_path": {"before": {"eV_against_the_top_on_the_structures_mesh": -1.3, "parting_O1–H2_Å": 1.02, "forming_H2–I4_Å": 2.3, "bonded": "O to 1 Al; I to 1 Al"}, "top": {"eV_against_the_top_on_the_structures_mesh": 0.0, "parting_O1–H2_Å": 2.57, "forming_H2–I4_Å": 1.66, "bonded": "O to 1 Al"}, "after": {"eV_against_the_top_on_the_structures_mesh": -0.04, "parting_O1–H2_Å": 3.3, "forming_H2–I4_Å": 1.72, "bonded": "O to 1 Al"}}, "at_the_top": {"bonds_to_the_slab_Å": {"O1–Al(s)": [1.75]}, "own_bonds_Å": {"O1–H3": 0.97, "H2–I4": 1.66}, "bader_charge_e": -0.91, "bader_charges_e": {"O1": -1.4, "H2": -0.03, "H3": 0.55, "I4": -0.02}, "work_function_eV": {"clean": 4.09, "with_it": 4.29}, "largest_move_of_a_slab_atom_Å": 0.35, "wavenumbers_cm-1": "315i 8 19 30 92 106 141 246 563 643 1937 3741", "structure_Å": "O1 0.00 0.00 1.87; H2 1.26 2.22 2.20; H3 -0.43 -0.29 2.68; I4 1.61 2.89 3.67; Al(s) -0.43 -0.67 0.31"}}, "notes_on_the_results": {"doubts": ["The minimum just before the top, with the reactants side by side, lies 0.21 eV below them apart, so the barrier from there is that much higher."]}, "run_times": ["a search for a fragment's poses with the learned potential PET-MAD (118 atoms): 144 s on 16 vCPUs (AMD EPYC).", "a search for a step's saddles with the learned potential PET-MAD (119 atoms): 2,825 s on 16 vCPUs (AMD EPYC).", "rev-vdW-DF2 search for a saddle and its ends in our DFT code, with the learned potential PET-MAD choosing the steps, 2 runs (119 atoms): 226 to 1,722 s each on 16 vCPUs (AMD EPYC, Intel Xeon).", "rev-vdW-DF2 relaxation of a slab in our DFT code (115 atoms): 109 s on 16 vCPUs (Intel Xeon).", "rev-vdW-DF2 single point on a slab in our DFT code, with a search for lower electronic states, 3 runs (115 to 119 atoms): 36 to 521 s each on 16 vCPUs (AMD EPYC).", "r²SCAN+rVV10 single point on a slab in our DFT code, with a search for lower electronic states, 2 runs (115 to 119 atoms): 228 to 747 s each on 16 vCPUs (AMD EPYC, Intel Xeon).", "optB88-vdW single point on a slab in our DFT code, with a search for lower electronic states, 2 runs (115 to 119 atoms): 75 to 135 s each on 16 vCPUs (AMD EPYC, Intel Xeon).", "RPBE single point on a slab in our DFT code, with a search for lower electronic states, 2 runs (115 to 119 atoms): 49 to 85 s each on 16 vCPUs (AMD EPYC).", "searches for saddles and their ends with a learned potential, and not DFT (119 atoms): 34 s on one shared H100.", "rev-vdW-DF2 force constants of an adsorbate by finite differences in our DFT code (119 atoms): 605 s on 16 vCPUs (AMD EPYC)."]}